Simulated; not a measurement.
{"formula": "Mn2Zr3S8", "space_group": "C2/m", "property": "band gap and magnetic moments under pressure", "method": {"name": "r²SCAN, from cells of slightly less and more volume with the shape and atoms relaxed, at 0 K", "program": "dft", "known_error": "In our tests of r²SCAN on nine mostly stiff crystals without moments, the gap's dE/d ln V was on average 1.0 eV from the measured one and its dE/dP 7 meV per GPa, though a soft crystal's error per GPa can be many times that, and those tests say nothing of a magnet's slopes."}, "notes": ["The remaining notes are on the crystal's structure and ground state.", "r²SCAN can choose the wrong magnetic order, or give one to a crystal that really has none."], "caution": "The crystal's structure or ground state is in some doubt; see the notes after the results.", "structure": {"cell": {"a": 11.996, "b": 7.337, "c": 6.456, "beta": 95.66}, "sites": [["Mn", "4i", 0.2818, 0, 0.9399], ["Zr", "2a", 0, 0, 0], ["Zr", "4h", 0, 0.2543, 0.5], ["S", "4i", 0.1185, 0, 0.3486], ["S", "4i", 0.3807, 0, 0.6309], ["S", "8j", 0.1278, 0.239, 0.851]], "relaxed_in": "r²SCAN", "starting_structure": "a calculated one from the Alexandria database"}, "values": {"gap_slope_with_pressure_meV_per_GPa": -40.2, "gap_slope_with_log_volume_eV": 2.17, "least_direct_gap_slope_with_log_volume_eV": 2.11, "log_moment_slope_with_log_volume": 0.14, "hydrostatic_bulk_modulus_GPa": 54.1}, "ground_state": {"method": "r²SCAN", "program": "dft", "energy_above_hull_meV_per_atom": 37, "band_gap_eV": 0.64, "magnetic_order": "antiferromagnetic"}, "notes_on_the_results": {"notes": ["With 2% less and more volume (steps of 0.02 in ln V), and the shape and atoms relaxed, in the same magnetic order, the pressure changes by +1.12 and −1.05 GPa, which is a bulk modulus of 54.1 GPa. Each 1% of volume changes a by 0.56%, b by 0.23% and c by 0.26%, and the angles too.", "The r²SCAN gap changes by −43 meV when squeezed and by +44 meV when stretched, so dE/d ln V is 2.17 eV and dE/dP is −40.2 meV per GPa.", "The least direct gap changes by −42 meV when squeezed and by +42 meV when stretched, so its dE/d ln V is 2.11 eV and its dE/dP is −38.9 meV per GPa.", "The integral of the spin density's size, which is 0.75 μB per atom, changes by −0.29% when squeezed and by +0.27% when stretched, so d ln m/d ln V is 0.14.", "The remaining notes are on the crystal's structure and ground state.", "Without a U, the gap in r²SCAN of a compound with moments on an open d shell can be several times too narrow."]}, "run_times": {"this_property": ["r²SCAN relaxation in a fixed cell, 7 runs (26 atoms, 72 k-points, spin-polarised): from 62 s (3 steps) to 2.5 min (5 steps) on 16 vCPUs (Intel Xeon), summing to 10 min.", "r²SCAN single point with band energies, 3 runs (26 atoms, 72 k-points, bands at 39 k-points, spin-polarised): 44 to 56 s each on 16 vCPUs (Intel Xeon), summing to 2.5 min.", "Together these used 3.4 vCPU-hours."]}}